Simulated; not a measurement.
{"kind": "a ferroelectric domain wall's energy and its barrier to moving", "material": "Hf₀.₅Zr₀.₅O₂ (ordered, in planes that alternate along c)", "phase": "the polar orthorhombic phase (Pca2₁), with its long axis a, its polar and spacer layers of oxygen stacked along b, and its polar axis c. Its non-polar parent is taken as the cubic fluorite", "condition": "a bulk crystal strained across its polar axis, by −1% in both directions, with c relaxed, as in a film", "wall": "180° wall on (100), with the tetragonal pattern reversed and the polar layers in register", "domains": "B is A under the operation (a,b,−c) about a cation's site of the cubic fluorite. The tetragonal pattern is the oxygen columns' alternating shift along a.", "route": "As the wall moves, the threefold oxygens pass through the cations' plane, into the next tetrahedron along c.", "method": "Plane-wave PAW DFT at 0 K, with no applied field and no zero-point energy, in our DFT code, whose builds are named with the runs below. The main method is r²SCAN+rVV10, on whose forces the structures were relaxed. The periodic cell has 120 sites and two walls, and is 52 Å long. Its first two vectors are the single domain's, and its third was free, under that domain's own stress, so that the energies are enthalpies. The two domains were joined at a plane and relaxed, from 1 start. The learned potential PET-MAD then relaxed 15 shaken or shifted copies of one wall, and DFT tried 2 of the other forms that it found. The step is a climbing elastic band of 7 images, on which one wall moves by 2.60 Å to its next like place, everywhere at once. PET-MAD relaxed 4 starting paths, and DFT 1 of them, with steps that the potential proposed. For those starts and steps, a rough term for long-range electric fields was added to the potential. All that was done again in r²SCAN and PBEsol, each from its own relaxed crystal. The values in LDA and HSE06 are single points on the main method's structures, stretched to each one's own lattice, which tend to agree better than separate relaxations would. Our DFT code's energies are on a 4×4×1 k-mesh through Γ, where the relaxations had it shifted, at a cutoff of 540 eV (510 in HSE06). Its search for lower electronic states was on for each of those points, which were closed shells, without spin. A real wall moves far more easily, by small nuclei and with the help of heat.", "numerical_checks": "In a few early wurtzites and PbTiO₃, VASP's wall energies and barriers on the same structures lay within 3% of these. In 19 walls a search three times as wide changed no energy by over 0.1%, and lowered no barrier by over 3.4 mJ/m² (7%). In short cells of 17 wurtzites and PbTiO₃ the RPA's wall energies lay 3 to 14% over r²SCAN's, and its barriers within 9%. In AgI, CuI and CuBr its energies were 25 to 290% higher, and its barriers up to 41%. In nine fluorites its energies lay within 3%, but for the Pbca wall's, which were about 10 mJ/m² (35 to 71%) lower, and its barriers were up to 54% higher. In longer cells GaN's values moved by under 1%, and the energy and barrier of PbTiO₃'s 90° wall by 1.5 and 11%.", "series": ["The 180° wall on (100), with the tetragonal pattern reversed and the polar layers in register, moving so that the threefold oxygens pass through the cations' plane, into the next tetrahedron along c, in bulk Hf₀.₅Zr₀.₅O₂ (ordered, in planes that alternate along c) that is strained across its polar axis, changing the biaxial strain"], "lab_check": "No measured wall energy, barrier or binding energy was found for HfO₂ or ZrO₂, so these values are unchecked. Of the first twelve 180° walls calculated in Hf₀.₅Zr₀.₅O₂, the main method's lowest is the one that is locally Pbca, which is the one that has been imaged (PMC8814215). That is a weak test, since earlier calculations agree. A preprint's line scans find more La at two of HfO₂'s walls than in the domains (arXiv:2603.15041), and our mark, set beforehand, was that La paired with a vacancy binds by over 0.05 eV at more than half of the walls. It does so at four of the six that were calculated, one of them by only 0.07 eV, and the other two give no binding, since the vacancy hops. That too is weak, as it tests only a sign, and our rule for telling a hop was settled after those runs.", "doubts": ["Some of these results are doubtful; see the notes after them."], "wall_energy_mJ_per_m2": {"r²SCAN+rVV10": 219.6, "r²SCAN": 228.4, "PBEsol": 206.3, "LDA": 222.4, "HSE06": 263.7}, "barrier_to_one_step_mJ_per_m2": {"r²SCAN+rVV10": 41.3, "r²SCAN": 38.4, "PBEsol": 43.5, "LDA": 53.0, "HSE06": 39.1}, "agreement": "The methods agree on the sign of the wall's energy, and span 22% of the largest value. The methods agree on the sign of the barrier, and span 28% of the largest value.", "frame": "The wall lies in the xy plane, with the domain A above it and B below, and a step moves it upwards, so that B grows. From the non-polar parent, A's cations are shifted against its anions towards +x, and B's towards −x, and at a 90° wall both towards +z as well. A row is a line of atoms along x.", "in_r²SCAN+rVV10": {"single_domain": {"lattice_Å": {"a": 5.198, "b": 4.989, "c": 5.096}, "tensile_stress_GPa": {"a": -5.0, "b": -4.9, "c": 0.0}, "change_of_polarisation_as_the_wall_passes_by_Berry_phases_µC_per_cm2": 132.9}, "expansion_across_the_wall_pm": -5, "offset_of_A's_cation_lattice_from_B's_along_x_and_y_pm": [-18, -2], "rows_across_the_wall": {"columns": "element, height above the wall (Å), shift along x (Å) from the middle of its four cations in the cubic parent", "rows": ["O -7.9 0.594", "O -7.9 0.002", "O -5.3 0.604", "O -5.3 -0.001", "O -2.7 0.651", "O -2.7 -0.018", "O -0.1 1.251", "O -0.1 -0.001", "O 2.5 -0.662", "O 2.5 0.018", "O 5.1 -0.605", "O 5.1 0.001", "O 7.7 -0.593", "O 7.7 -0.002"]}, "bonds_and_charges": {"about": "An ion's neighbours are the counter-ions within 1.27 times the mean of its three shortest bonds.", "in_a_domain": {"Hf": {"ions_by_number_of_neighbours": {"7": 2}, "shortest_mean_longest_bond_Å": [2.023, 2.135, 2.216], "least_and_most_Bader_charge": [2.73, 2.73]}, "Zr": {"ions_by_number_of_neighbours": {"7": 2}, "shortest_mean_longest_bond_Å": [2.022, 2.15, 2.233], "least_and_most_Bader_charge": [2.69, 2.69]}, "O": {"least_and_most_Bader_charge": [-1.36, -1.34]}}, "within_2.9_Å_of_the_wall": {"O": {"least_and_most_Bader_charge": [-1.36, -1.32]}, "Hf": {"ions_by_number_of_neighbours": {"7": 2}, "shortest_mean_longest_bond_Å": [2.006, 2.145, 2.307], "least_and_most_Bader_charge": [2.72, 2.72]}, "Zr": {"ions_by_number_of_neighbours": {"7": 2}, "shortest_mean_longest_bond_Å": [2.012, 2.163, 2.365], "least_and_most_Bader_charge": [2.68, 2.68]}}, "the_same_at_the_top_of_the_step": {"O": {"least_and_most_Bader_charge": [-1.36, -1.32]}, "Hf": {"ions_by_number_of_neighbours": {"6": 1, "7": 1}, "shortest_mean_longest_bond_Å": [2.011, 2.126, 2.255], "least_and_most_Bader_charge": [2.72, 2.72]}, "Zr": {"ions_by_number_of_neighbours": {"7": 2}, "shortest_mean_longest_bond_Å": [1.995, 2.162, 2.348], "least_and_most_Bader_charge": [2.68, 2.69]}}}, "step": {"wall's_area_in_the_cell_Å2": 25.4, "images'_energies_meV": [0, 18, 43, 45, 51, 66, 54, 20, 0], "share_of_the_step's_dipole_by_formal_charges": [0.0, 0.11, 0.25, 0.39, 0.51, 0.67, 0.77, 0.88, 1.0], "furthest_move": "O, by 0.77 Å", "order": "The cell's 2 moving rows go partly out of step.", "field_that_would_tilt_every_image_below_the_start_to_first_order_MV_per_cm": 3.2}}, "in_r²SCAN": {"lattice_Å": {"a": 5.213, "b": 5.0, "c": 5.11}, "tensile_stress_GPa": {"a": -4.8, "b": -4.8, "c": 0.0}, "change_of_polarisation_as_the_wall_passes_by_Berry_phases_µC_per_cm2": 135.1}, "in_PBEsol": {"lattice_Å": {"a": 5.19, "b": 4.983, "c": 5.09}, "tensile_stress_GPa": {"a": -4.8, "b": -4.7, "c": 0.0}, "change_of_polarisation_as_the_wall_passes_by_Berry_phases_µC_per_cm2": 132.8}, "band_edges": {"about": "On the k-mesh, with the potentials lined up in the middles of the domains.", "r²SCAN+rVV10": {"gap_of_a_single_domain_eV": 4.523, "gap_of_the_cell_with_walls_eV": 4.378, "shifts_of_its_valence_and_conduction_edges_eV": [0.14, 0.0]}, "HSE06": {"gap_of_a_single_domain_eV": 5.64, "gap_of_the_cell_with_walls_eV": 5.506, "shifts_of_its_valence_and_conduction_edges_eV": [0.14, 0.0]}}, "structure_in_r²SCAN+rVV10": {"about": "The atoms within 5.5 Å of the plane where the domains were joined, in Å.", "cell": [[5.096, 0.0, 0.0], [0.0, 4.989, 0.0], [-0.063, -0.104, 51.893]], "atoms": ["Hf 0.071 -0.093 -5.007", "Zr 2.614 2.590 -5.343", "O 1.320 3.515 -3.847", "O 3.887 3.559 -3.947", "O -0.511 0.850 -3.192", "O 1.959 0.843 -4.550", "Hf 0.099 2.611 -2.430", "Zr 2.604 -0.077 -2.753", "O 1.232 4.158 -1.296", "O 3.795 3.816 -1.307", "O 0.219 1.745 -0.572", "O 2.217 1.773 -2.065", "Hf -0.130 -0.092 0.155", "Zr 2.389 2.590 -0.166", "O 1.150 3.498 1.244", "O 3.711 3.541 1.345", "O 0.512 0.847 1.910", "O 2.990 0.801 0.544", "Hf -0.122 2.582 2.745", "Zr 2.417 -0.102 2.410", "O 1.147 3.944 3.816", "O 3.709 3.940 3.945", "O 0.550 1.600 4.482", "O 3.094 1.630 3.199", "Hf -0.113 -0.107 5.343", "Zr 2.430 2.572 5.007"]}, "notes_on_the_results": {"doubts": ["In r²SCAN+rVV10: The cell's two walls aren't alike, so the energy rests on their mean, while the step is one's.", "The functionals' separate relaxations may have ended in unlike forms of the wall, so part of their spread may come from the search."]}, "run_times": ["r²SCAN+rVV10 relaxation of the unit cell in our DFT code, with starts or steps proposed by the learned potential PET-MAD, and its Berry phases, 2 runs (12 atoms): 55 to 88 s each on 8 vCPUs (AMD EPYC).", "r²SCAN+rVV10 relaxations and elastic bands of a clean wall in our DFT code, with starts or steps proposed by the learned potential PET-MAD and a rough term for long-range fields (120 atoms): 3,291 s on 16 vCPUs (AMD EPYC).", "r²SCAN+rVV10 single points in our DFT code, with a search for lower electronic states (120 atoms): 750 s on 16 vCPUs (Intel Xeon).", "LDA relaxation of the unit cell in our DFT code, with starts or steps proposed by the learned potential PET-MAD, and its Berry phases, 2 runs (12 atoms): 55 to 106 s each on 8 vCPUs (AMD EPYC).", "LDA single points in our DFT code, with a search for lower electronic states (120 atoms): 189 s on 16 vCPUs (AMD EPYC).", "HSE06 relaxation of the unit cell in our DFT code, with starts or steps proposed by the learned potential PET-MAD, 2 runs (12 atoms): 60 to 95 s each on 8 vCPUs (AMD EPYC).", "HSE06 single points in our DFT code, with a search for lower electronic states (120 atoms): 113 s on one H200.", "r²SCAN relaxation of the unit cell in our DFT code, with starts or steps proposed by the learned potential PET-MAD, and its Berry phases, 2 runs (12 atoms): 61 to 98 s each on 8 vCPUs (AMD EPYC).", "r²SCAN relaxations and elastic bands of a clean wall in our DFT code, with starts or steps proposed by the learned potential PET-MAD and a rough term for long-range fields (120 atoms): 1,703 s on 16 vCPUs (AMD EPYC).", "r²SCAN single points in our DFT code, with a search for lower electronic states (120 atoms): 1,218 s on 16 vCPUs (AMD EPYC).", "PBEsol relaxation of the unit cell in our DFT code, with starts or steps proposed by the learned potential PET-MAD, and its Berry phases, 2 runs (12 atoms): 62 to 103 s each on 8 vCPUs (AMD EPYC).", "PBEsol relaxations and elastic bands of a clean wall in our DFT code, with starts or steps proposed by the learned potential PET-MAD and a rough term for long-range fields (120 atoms): 2,567 s on 16 vCPUs (AMD EPYC).", "PBEsol single points in our DFT code, with a search for lower electronic states (120 atoms): 420 s on 16 vCPUs (AMD EPYC)."]}